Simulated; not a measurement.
{"formula": "Ba2LaGaTe5", "space_group": "P-1", "property": "electric field gradients and quadrupole couplings", "method": {"name": "r²SCAN+rVV10", "program": "dft", "known_error": "In our tests on 74 crystals, 83 quadrupole couplings of various elements lay typically 10% from the measured ones, and within 25% four times in five, though small ones can be far off."}, "notes": ["The gradients are for atoms at rest. Vzz is the tensor's principal value of largest size. A coupling is the size of eQVzz/h, for the isotope's tabulated quadrupole moment Q (Stone, IAEA, INDC(NDS)-0833, 2021). A site's number counts its element's sites in the structure's order.", "Spin–orbit coupling is left out, which can move the gradients at and beside Te. In our tests it moved some heavy elements' by next to nothing, and Bi's in Bi₂Se₃ by over half.", "The remaining notes are on the crystal's structure and ground state.", "The gap in r²SCAN+rVV10 is typically 20 to 30% too narrow, by our tests.", "With spin–orbit coupling a gap in r²SCAN+rVV10 is usually too narrow, so it needn't be nearer the real one than the gap without."], "caution": "Some of these results are doubtful; see the notes after them.", "structure": {"cell": {"a": 7.819, "b": 9.423, "c": 10.204, "alpha": 103.68, "beta": 102.74, "gamma": 107.65}, "sites": [["Ba", "2i", 0.1405, 0.4815, 0.2995], ["Ba", "2i", 0.1528, 0.9893, 0.2916], ["La", "2i", 0.4986, 0.236, 0.9965], ["Ga", "2i", 0.3053, 0.372, 0.6877], ["Te", "2i", 0.0169, 0.7623, 0.509], ["Te", "2i", 0.1848, 0.9034, 0.9384], ["Te", "2i", 0.1922, 0.4036, 0.9231], ["Te", "2i", 0.4816, 0.6521, 0.676], ["Te", "2i", 0.486, 0.1771, 0.6695]], "relaxed_in": "r²SCAN+rVV10", "starting_structure": "a guess, made by putting other elements into a known structure and scaling its cell"}, "values": {"sites": {"Ba1": {"Vzz_1e21_V_per_m2": -4.43, "asymmetry": 0.55, "isotope": "137Ba", "quadrupole_coupling_size_MHz": 25.3, "highest_NQR_line_MHz": 13.2}, "Ba2": {"Vzz_1e21_V_per_m2": 5.33, "asymmetry": 0.97, "isotope": "137Ba", "quadrupole_coupling_size_MHz": 30.4, "highest_NQR_line_MHz": 17.4}, "La": {"Vzz_1e21_V_per_m2": 1.83, "asymmetry": 0.87, "isotope": "139La", "quadrupole_coupling_size_MHz": 9.1, "highest_NQR_line_MHz": 1.79}, "Ga": {"Vzz_1e21_V_per_m2": 3.83, "asymmetry": 0.97, "isotope": "69Ga", "quadrupole_coupling_size_MHz": 15.9, "highest_NQR_line_MHz": 9.09}, "Te1": {"Vzz_1e21_V_per_m2": 38.7, "asymmetry": 0.09}, "Te2": {"Vzz_1e21_V_per_m2": -4.09, "asymmetry": 0.47}, "Te3": {"Vzz_1e21_V_per_m2": 27.7, "asymmetry": 0.15}, "Te4": {"Vzz_1e21_V_per_m2": 35.3, "asymmetry": 0.11}, "Te5": {"Vzz_1e21_V_per_m2": 35.8, "asymmetry": 0.08}}}, "ground_state": {"method": "r²SCAN+rVV10", "program": "dft", "energy_above_hull_meV_per_atom": 9, "magnetic_order": "none"}, "notes_on_the_results": {"notes": ["By Löwdin's projections, Ga's p orbital along the axis of Vzz holds 0.62 electrons, and the two across it 0.67 each on average. These counts move charge from anions to cations, so they compare only between sites with like neighbours, and to about 0.03 electron. In our tests an imbalance of under 0.2 electron followed the gradient poorly.", "Where the asymmetry is near 1, Vzz's sign and axis say little."]}, "run_times": {"this_property": ["r²SCAN+rVV10 single point with electric field gradients (18 atoms, 72 k-points): 20 s on 16 vCPUs (AMD EPYC).", "r²SCAN+rVV10 single point (18 atoms, 72 k-points): 35 s on 16 vCPUs (AMD EPYC).", "Together these used 15 vCPU-minutes."]}}